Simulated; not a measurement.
{"material": "amorphous Si₂N₂O", "defect": "O vacancy", "method": "These results are calculated by density functional theory, in the hybrid HSE06 unless a key names another functional. The film is modelled by 6 periodic cells, with no surface, which were chosen from 32 for a low energy, a wide gap and few dangling bonds. First the learned potential PET-MAD-S 1.6 quenched 1 from the melt at about 60 K/ps, with springs to keep hot anions from pairing; learned NEP potentials quenched 5 from the melt at about 4 K/ps and a chosen density, with springs against gas molecules, and the learned PET-MAD-S 1.6 annealed those. r²SCAN then aged each by keeping whichever of over 100 local disturbances lowered it, and r²SCAN+rVV10 relaxed it to zero stress. Plain r²SCAN then relaxed its atoms once more. Each site is a random O atom of a cell. The film only relaxes about the defect, and isn't melted or annealed with it. The search can move the defect by a bond or more, and to another place at each charge. Our plane-wave PAW DFT code relaxed each charge at fixed volume and spin, first in r²SCAN (500 eV) from distorted starts and from the neighbouring charges' structures, and then in HSE06 (450 eV) from the best of those, at the k-point (¼, ¼, ¼), with Γ too for the band edges. Spin–orbit coupling and zero-point motion are left out. Charged cells have Kumagai and Oba's correction, and vertical levels that of Gake et al., both in our own code, with the film's dielectric constants from perturbation theory in r²SCAN, at Γ in one to three of its cells.", "known_error": "In our tests, mostly on vacancies, H and main-group guests in oxides and nitrides, a site's thermodynamic level in HSE06 moved by 0.05 eV in VASP at the same structures (root mean square), by 0.2 in a cell four times as large, and by 0.2 with 60% more starts, which moved a mean of six sites by 0.1. Most hardly moved, and a few by 1 eV or more. Those starts moved HSE06's vertical levels by 0.4 eV, and formation energies in both HSE06 and r²SCAN by 0.2, apart from two sites in Si₃N₄. Where we compared them, HSE06's gaps of such cells lay from about 1.5 eV under measured ones (SiO₂ and AlN) to about 1 over (Nb₂O₅), so whether a level near an edge is in a real film's gap isn't settled.", "check_against_measurements": "We found no measured level of an identified defect in an amorphous nitride. In HSE06, eleven vertical levels in amorphous oxides were 0.9 eV from measured absorption, photoemission and detrapping energies (root mean square), which misses our bar of 0.6, though an absorption also has the attraction that these leave out. The error in a change was 1.2 eV, against 2.1 for predicting none. HSE06's thermodynamic levels in two silicate glasses failed against redox potentials in melts: under 80% of pairs were in order, and changes were worse than predicting none. A melt compensates each charge and these cells don't, and the errors follow the defect's charge, by about 1 eV for each unit.", "definitions": "A level is the Fermi level at which two relaxed charges are equal in energy, whatever barrier lies between them. A vertical level keeps the atoms of its first charge, and has no attraction between electron and hole. Each method's edges are its own highest filled and lowest empty levels of the same cell with nothing added. They can be tail states, and they and the film's own traps can lie on the miscoordinated atoms that a fast quench leaves. U is the level at which a charge gains an electron less that at which it loses one. It is given only at sites where every carrier is on or beside the defect, so its mean needn't be the difference of the mean levels. A carrier counts as spread if under about half of it lies in a sphere of 15 atoms' volume. So small a cell can't hold a shallow, hydrogen-like state. A state with no unpaired electron is spin-restricted. Each method has its own state of each charge, which is the lowest that it found, except that one with a spread carrier has to be 0.7 eV lower to count, and one with a carrier trapped elsewhere 0.5 eV. Charges that weren't tried can be lower, as the film itself can trap further carriers. A bond is any contact within 0.45 Å of the covalent radii's sum that no third atom bridges at over 80°. Formation energies have the Fermi level at the method's own valence edge, and exchange atoms with O₂ molecules. They leave out what the glass itself gained, where undoing the defect shows a gain. That as first relaxed is of the vacancy where it was made, with no search. An atom's spin or share is that in its Voronoi cell.", "charges_tried": ["+2", "+1", "0", "−1", "−2"], "site": "3 of 12", "place_angstrom": [0.64, 2.01, 7.7], "bonds_of_the_O_that_was_there_in_r2scan": "Si at 1.63, Si at 1.65 Å", "the_host_cells_atoms_by_number_of_bonds_in_r2scan": {"N": {"2": 1, "3": 42, "4": 1}, "O": {"2": 22}, "Si": {"4": 44}}, "structure_before_relaxing_made_from_the_r2scan_host": {"lattice_angstrom": [[10.882, 0.043, 0.028], [0.043, 10.531, -0.112], [0.028, -0.112, 10.928]], "positions_angstrom": {"N1": [3.54, 1.75, 7.59], "N2": [4.37, 1.35, 4.31], "N3": [6.91, 5.54, 5.62], "N4": [8.77, 7.48, 9.7], "N5": [7.25, 0.51, 3.97], "N6": [9.35, 7.92, 1.51], "N7": [2.83, 6.59, 3.69], "N8": [6.58, 8.0, 3.61], "N9": [4.87, 3.47, 5.88], "N10": [1.33, 0.74, 10.61], "N11": [2.66, 8.43, 6.0], "N12": [3.5, 10.51, 1.54], "N13": [9.22, 5.3, 0.28], "N14": [0.47, 10.29, 5.78], "N15": [8.69, 10.05, 10.65], "N16": [6.85, 6.48, 1.31], "N17": [10.92, 7.11, 3.71], "N18": [3.89, 5.09, 1.37], "N19": [2.04, 6.16, 10.32], "N20": [1.95, 9.88, 8.11], "N21": [6.34, 1.31, 6.62], "N22": [5.47, 5.63, 9.98], "N23": [1.88, 7.98, 1.6], "N24": [10.77, 5.55, 8.6], "N25": [2.93, 4.0, 3.85], "N26": [4.69, 7.68, 1.34], "N27": [8.09, 1.67, 8.77], "N28": [4.8, 7.43, 5.56], "N29": [6.72, 2.89, 4.08], "N30": [7.58, 9.65, 8.17], "N31": [2.05, 2.85, 5.73], "N32": [10.25, -0.04, 8.55], "N33": [5.35, 5.42, 3.75], "N34": [8.02, 5.11, 8.52], "N35": [9.54, 5.86, 6.01], "N36": [0.86, 2.49, 1.92], "N37": [0.3, 8.65, 10.29], "N38": [3.69, 9.12, 3.49], "N39": [1.55, 3.73, 10.6], "N40": [7.3, 3.44, 10.73], "N41": [10.88, 4.27, 4.09], "N42": [4.73, 9.72, 7.41], "N43": [5.84, 3.13, 8.7], "N44": [8.96, 3.05, 2.29], "O45": [6.29, 0.71, 10.39], "O46": [0.34, 7.77, 7.07], "O47": [1.95, 0.72, 3.89], "O48": [6.03, 8.27, 9.91], "O49": [2.86, 8.91, 10.51], "O50": [10.34, 1.63, 4.09], "O51": [3.95, 7.26, 8.25], "O52": [1.28, 5.48, 6.0], "O53": [9.19, 1.22, 6.46], "O54": [7.22, 1.41, 1.57], "O55": [8.78, 5.78, 3.1], "O56": [8.95, 8.87, 4.18], "O57": [8.04, 3.49, 6.53], "O58": [10.03, 2.57, 10.71], "O59": [1.28, 5.42, 1.89], "O60": [6.84, 9.31, 5.75], "O61": [6.55, 7.17, 7.9], "O62": [6.74, 9.43, 1.44], "O63": [3.84, 0.51, 9.84], "O64": [0.08, 9.72, 2.98], "O65": [2.2, 4.15, 8.12], "Si66": [9.97, 5.73, 4.25], "Si67": [1.35, 4.88, 9.32], "Si68": [1.69, 7.78, 10.83], "Si69": [1.44, 6.79, 2.74], "Si70": [4.1, 8.18, 6.9], "Si71": [7.39, 8.16, 8.93], "Si72": [6.05, 1.45, 4.75], "Si73": [6.26, 7.97, 1.94], "Si74": [8.14, 5.13, 6.73], "Si75": [8.88, 3.58, 0.58], "Si76": [2.27, 5.05, 0.65], "Si77": [10.57, 2.9, 3.01], "Si78": [2.83, 0.15, 0.1], "Si79": [5.19, 6.1, 0.76], "Si80": [2.08, 2.7, 7.38], "Si81": [3.43, 8.73, 1.81], "Si82": [6.05, 4.27, 4.82], "Si83": [6.04, 6.73, 4.68], "Si84": [7.97, 2.02, 7.12], "Si85": [0.76, 10.09, 9.39], "Si86": [3.78, 5.25, 3.12], "Si87": [1.28, 9.05, 6.69], "Si88": [0.08, 6.16, 6.92], "Si89": [3.43, 7.88, 4.6], "Si90": [3.47, 0.17, 8.29], "Si91": [5.33, 7.04, 9.05], "Si92": [7.73, 2.02, 2.98], "Si93": [10.62, 0.82, 7.11], "Si94": [6.78, 2.12, 9.77], "Si95": [1.5, 4.24, 4.89], "Si96": [6.36, 10.09, 7.05], "Si97": [6.67, 4.49, 9.46], "Si98": [7.17, 0.12, 0.64], "Si99": [3.39, 0.25, 3.37], "Si100": [0.43, 0.3, 4.22], "Si101": [3.54, 2.79, 4.89], "Si102": [10.03, 8.44, 3.06], "Si103": [8.55, 6.32, 1.54], "Si104": [0.7, 2.42, 0.31], "Si105": [5.05, 2.54, 7.3], "Si106": [9.27, 5.8, 9.52], "Si107": [8.68, 0.1, 9.11], "Si108": [9.56, 8.53, 10.86], "Si109": [7.42, 9.37, 4.25]}}, "gap_in_hse06_ev": 4.23, "gap_in_r2scan_ev": 3.28, "levels": [{"charges": "+2/+1", "above_valence_edge_in_hse06_ev": -0.86, "below_conduction_edge_in_hse06_ev": 5.09, "above_valence_edge_in_r2scan_ev": -1.52, "notes_on_hse06": ["Here it lies below the valence edge, so charge +2 is at best metastable.", "Here a carrier lies mainly on the film's atoms beyond the defect's first neighbours at charge +1, in a trap that the film has anyway or that the defect made, or the defect has moved."]}, {"charges": "+1/0", "above_valence_edge_in_hse06_ev": 0.37, "below_conduction_edge_in_hse06_ev": 3.87, "above_valence_edge_in_r2scan_ev": -0.23, "notes_on_hse06": ["Here a carrier lies mainly on the film's atoms beyond the defect's first neighbours at charge +1, in a trap that the film has anyway or that the defect made, or the defect has moved."]}, {"charges": "0/−1", "above_valence_edge_in_hse06_ev": 3.07, "below_conduction_edge_in_hse06_ev": 1.16, "above_valence_edge_in_r2scan_ev": 2.35}, {"charges": "−1/−2", "above_valence_edge_in_hse06_ev": 2.76, "below_conduction_edge_in_hse06_ev": 1.48, "above_valence_edge_in_r2scan_ev": 2.14}, {"charges": "0/−2", "above_valence_edge_in_hse06_ev": 2.91, "below_conduction_edge_in_hse06_ev": 1.32, "above_valence_edge_in_r2scan_ev": 2.25}], "vertical_levels": [{"from_charge": "+2", "to_charge": "+1", "above_valence_edge_in_hse06_ev": 2.35, "below_conduction_edge_in_hse06_ev": 1.88}, {"from_charge": "0", "to_charge": "−1", "above_valence_edge_in_hse06_ev": 4.6, "below_conduction_edge_in_hse06_ev": -0.37, "notes_on_hse06": ["Here it lies within the conduction band."]}, {"from_charge": "−1", "to_charge": "0", "above_valence_edge_in_hse06_ev": 0.51, "below_conduction_edge_in_hse06_ev": 3.73}, {"from_charge": "−1", "to_charge": "−2", "above_valence_edge_in_hse06_ev": 4.4, "below_conduction_edge_in_hse06_ev": -0.17, "notes_on_hse06": ["Here it lies within the conduction band."]}], "u_by_charge_in_hse06_ev": {"−1": -0.31}, "neutral_formation_energy_as_first_relaxed_in_hse06_ev": 5.5, "neutral_formation_energy_as_first_relaxed_in_r2scan_ev": 5.7, "states_in_hse06": [{"charge": "+2", "unpaired_electrons": 0, "formation_energy_in_hse06_ev": 6.0, "formation_energy_in_r2scan_ev": 7.45, "correction_included_in_hse06_ev": 0.91, "unpaired_electrons_tried_in_either_method": [0], "starts": {"HSE06": 1, "r²SCAN": 10}, "largest_force_ev_per_angstrom": 0.01, "relaxed_positions_of_atoms_that_moved_over_0.15_angstrom": {"N14": [0.42, 10.1, 5.66], "N31": [1.97, 2.82, 5.86], "O53": [8.97, 1.05, 6.31], "O65": [2.28, 4.27, 8.21], "Si80": [2.55, 2.98, 7.38], "Si93": [10.2, 0.25, 6.86]}}, {"charge": "+1", "unpaired_electrons": 1, "carriers": "some trapped elsewhere in the film", "lowest_of_the_charges_tried_at_fermi_levels": "below 0.37 eV", "formation_energy_in_hse06_ev": 5.14, "formation_energy_in_r2scan_ev": 5.92, "correction_included_in_hse06_ev": 0.26, "shortest_new_or_shortened_unbridged_contacts_between_the_films_cations": ["Si80–Si93 at 2.50 Å"], "atoms_with_most_spin": [{"atom": "N36", "spin": 0.84, "from_where_the_vacancy_was_made_angstrom": 5.2, "bonds": "Si at 1.71, Si at 1.72 Å"}], "other_minima": [{"uncorrected_energy_over_this_in_hse06_ev": 1.04, "unpaired_electrons": 1, "carriers": "on or beside the defect"}], "unpaired_electrons_tried_in_either_method": [1], "starts": {"HSE06": 3, "r²SCAN": 21}, "largest_force_ev_per_angstrom": 0.021, "relaxed_positions_of_atoms_that_moved_over_0.15_angstrom": {"N32": [10.34, 0.13, 8.58], "O53": [9.42, 1.49, 6.53], "O65": [1.94, 3.91, 8.15], "Si80": [1.93, 2.47, 7.37], "Si93": [10.86, 0.97, 7.15]}}, {"charge": "0", "unpaired_electrons": 0, "carriers": "on or beside the defect", "lowest_of_the_charges_tried_at_fermi_levels": "above 0.37 eV and below 2.91 eV", "formation_energy_in_hse06_ev": 5.5, "formation_energy_in_r2scan_ev": 5.7, "shortest_new_or_shortened_unbridged_contacts_between_the_films_cations": ["Si80–Si93 at 2.51 Å"], "unpaired_electrons_tried_in_either_method": [0, 2], "starts": {"HSE06": 1, "r²SCAN": 22}, "largest_force_ev_per_angstrom": 0.022, "relaxed_positions_of_atoms_that_moved_over_0.15_angstrom": {"N32": [10.34, 0.12, 8.58], "O53": [9.41, 1.48, 6.54], "O65": [1.94, 3.92, 8.12], "Si80": [1.93, 2.47, 7.36], "Si93": [10.85, 0.96, 7.15]}}, {"charge": "−1", "unpaired_electrons": 1, "carriers": "on or beside the defect", "formation_energy_in_hse06_ev": 8.57, "formation_energy_in_r2scan_ev": 8.05, "correction_included_in_hse06_ev": 0.29, "shortest_new_or_shortened_unbridged_contacts_between_the_films_cations": ["Si80–Si93 at 2.39 Å"], "atoms_with_most_spin": [{"atom": "Si84", "spin": 0.61, "from_where_the_vacancy_was_made_angstrom": 2.6, "bonds": "O at 1.61, O at 1.64, N at 1.72 Å"}], "unpaired_electrons_tried_in_either_method": [1], "starts": {"HSE06": 1, "r²SCAN": 21}, "largest_force_ev_per_angstrom": 0.013, "relaxed_positions_of_atoms_that_moved_over_0.15_angstrom": {"N21": [6.13, 1.22, 6.54], "N32": [10.39, 0.11, 8.56], "O53": [9.89, 1.85, 6.64], "O65": [2.0, 3.98, 8.13], "Si80": [2.03, 2.49, 7.41], "Si84": [9.01, 2.76, 7.63], "Si93": [11.12, 0.97, 7.22]}}, {"charge": "−2", "unpaired_electrons": 0, "carriers": "on or beside the defect", "lowest_of_the_charges_tried_at_fermi_levels": "above 2.91 eV", "formation_energy_in_hse06_ev": 11.33, "formation_energy_in_r2scan_ev": 10.19, "correction_included_in_hse06_ev": 0.97, "shortest_new_or_shortened_unbridged_contacts_between_the_films_cations": ["Si84–Si93 at 2.31 Å", "Si80–Si93 at 2.39 Å"], "unpaired_electrons_tried_in_either_method": [0], "starts": {"HSE06": 1, "r²SCAN": 29}, "largest_force_ev_per_angstrom": 0.044, "relaxed_positions_of_atoms_that_moved_over_0.15_angstrom": {"N2": [4.27, 1.43, 4.22], "N5": [7.08, 0.48, 3.87], "N14": [0.51, 10.41, 5.87], "N21": [5.99, 1.27, 6.47], "N27": [8.25, 1.68, 8.68], "N30": [7.74, 9.62, 8.18], "N32": [10.42, 0.14, 8.61], "N42": [4.89, 9.72, 7.49], "O45": [6.42, 0.69, 10.26], "O53": [8.32, 0.59, 6.37], "O57": [8.39, 3.41, 6.45], "O65": [2.01, 4.01, 8.14], "Si70": [4.21, 8.28, 6.92], "Si80": [2.0, 2.52, 7.43], "Si84": [8.83, 1.96, 7.05], "Si90": [3.62, 0.13, 8.3], "Si93": [10.97, 1.14, 7.26], "Si94": [6.9, 2.09, 9.6], "Si96": [6.87, 10.35, 6.86]}}]}